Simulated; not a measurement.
{"formula": "CeHf7O16", "space_group": "P-1", "property": "Seebeck coefficient against doping and temperature", "of": {"carriers": "holes"}, "method": {"name": "Boltzmann equation at a constant relaxation time, on r²SCAN's bands with spin–orbit coupling", "program": "The DFT code and BoltzTraP2 26.3.1", "known_error": "In our only tests with gaps over 1 eV in r²SCAN, on three oxides and TiCoSb, whose gaps reach 2.2 eV, it fell short of all 14 measured coefficients, typically by a third."}, "notes": ["BoltzTraP2 interpolated the bands from 184 k-points that symmetry leaves distinct, and misses further points near the edges by about 1 meV.", "Each mass is that of one parabolic band with as many holes and the same conductivity or Seebeck coefficient.", "The values without an axis are for grains of all orientations side by side. In so low a symmetry the axes are the conductivity's principal ones, which are found anew at each doping and temperature.", "While one sign of carrier conducts, the coefficient depends on how the relaxation time changes with energy, and not on its length. The second set of values has scattering in proportion to the density of states, which in doped crystals missed measurements by more, nearly always falling short, and sometimes had the wrong sign.", "The highest power factor is sought among the dopings of 10¹⁷ to 10²¹ per cm³ that give the coefficient the carriers' own sign, and leave the Fermi level within 0.5 eV of the gap.", "Doping only moves the Fermi level in the static crystal's bands, which is crude at 10²¹ per cm³. Phonon drag and polarons are left out, and whether the crystal can be so doped or so heated isn't calculated.", "The remaining notes are on the crystal's structure and ground state.", "The gap in r²SCAN is typically 20 to 30% too narrow, by our tests."], "structure": {"cell": {"a": 8.584, "b": 8.612, "c": 9.554, "alpha": 110.58, "beta": 107.66, "gamma": 105.43}, "sites": [["Ce", "2i", 0.1283, 0.1184, 0.2786], ["Hf", "2i", 0.1264, 0.6138, 0.7828], ["Hf", "2i", 0.1665, 0.9082, 0.5343], ["Hf", "2i", 0.1692, 0.4147, 0.0368], ["Hf", "2i", 0.3324, 0.5979, 0.4696], ["Hf", "2i", 0.3392, 0.0962, 0.9654], ["Hf", "2i", 0.3753, 0.3843, 0.7178], ["Hf", "2i", 0.3787, 0.8784, 0.215], ["O", "2i", 0.086, 0.6326, 0.3987], ["O", "2i", 0.0994, 0.1407, 0.9066], ["O", "2i", 0.1112, 0.6467, 0.0144], ["O", "2i", 0.1116, 0.1478, 0.5237], ["O", "2i", 0.1328, 0.3654, 0.2395], ["O", "2i", 0.1457, 0.8486, 0.7405], ["O", "2i", 0.2375, 0.4476, 0.8582], ["O", "2i", 0.2383, 0.9346, 0.356], ["O", "2i", 0.2625, 0.5519, 0.6414], ["O", "2i", 0.275, 0.0464, 0.137], ["O", "2i", 0.3675, 0.1541, 0.7632], ["O", "2i", 0.3691, 0.6546, 0.2631], ["O", "2i", 0.3919, 0.8456, 0.9838], ["O", "2i", 0.3981, 0.3623, 0.4954], ["O", "2i", 0.4131, 0.8728, 0.6079], ["O", "2i", 0.4131, 0.3733, 0.1085]], "relaxed_in": "r²SCAN", "starting_structure": "an ordered model of a disordered alloy, made by putting other elements into a structure from the Materials Project or the Crystallography Open Database and relaxing it with the learned potential PET-OMat"}, "values": {"net_doping_per_cm3": [1e+18, 1e+19, 1e+20, 1e+21], "seebeck_coefficient_microvolt_per_K": {"300 K": [691, 493, 294, 84], "600 K": [724, 525, 326, 119], "900 K": [750, 552, 353, 152]}, "seebeck_coefficient_with_scattering_by_density_of_states_microvolt_per_K": {"300 K": [677, 479, 283, 81], "600 K": [716, 517, 318, 110], "900 K": [738, 539, 340, 135]}, "seebeck_coefficient_by_axis_microvolt_per_K": {"best conducting": {"300 K": [698, 500, 300, 88], "600 K": [720, 521, 321, 108], "900 K": [738, 540, 341, 134]}, "second": {"300 K": [683, 485, 286, 77], "600 K": [724, 525, 326, 124], "900 K": [754, 555, 357, 157]}, "third": {"300 K": [685, 487, 289, 99], "600 K": [779, 581, 384, 203], "900 K": [836, 638, 440, 248]}}, "conductivity_over_relaxation_time_1e18_per_ohm_m_s": {"300 K": [0.0091, 0.091, 0.9, 8.0], "600 K": [0.0068, 0.068, 0.67, 5.6], "900 K": [0.0049, 0.049, 0.48, 4.1]}, "conductivity_over_relaxation_time_by_axis_1e18_per_ohm_m_s": {"best conducting": {"300 K": [0.015, 0.15, 1.5, 14], "600 K": [0.011, 0.11, 1.1, 9.4], "900 K": [0.0078, 0.078, 0.77, 6.3]}, "second": {"300 K": [0.011, 0.11, 1.1, 9.3], "600 K": [0.0082, 0.082, 0.81, 6.7], "900 K": [0.0059, 0.059, 0.58, 5.0]}, "third": {"300 K": [0.00099, 0.0099, 0.097, 0.81], "600 K": [0.00088, 0.0088, 0.087, 0.85], "900 K": [0.00089, 0.0089, 0.089, 0.89]}}, "fermi_level_below_the_valence_band_top_eV": {"300 K": [-0.15, -0.09, -0.03, 0.06], "600 K": [-0.35, -0.23, -0.11, 0.03], "900 K": [-0.57, -0.39, -0.21, -0.01]}, "conductivity_mass_in_electron_masses": {"300 K": [3.1, 3.1, 3.1, 3.5], "600 K": [4.1, 4.1, 4.2, 5.0], "900 K": [5.8, 5.8, 5.9, 6.9]}, "seebeck_mass_in_electron_masses": {"300 K": [4.6, 4.6, 4.5, 2.9], "600 K": [3.0, 3.0, 2.9, 2.2], "900 K": [2.4, 2.4, 2.4, 2.1]}, "highest_power_factor_over_relaxation_time_1e10_W_per_m_K2_s": {"300 K": 10, "600 K": 11, "900 K": 10}, "doping_at_that_power_factor_per_cm3": {"300 K": 3e+20, "600 K": 4e+20, "900 K": 6e+20}, "seebeck_coefficient_at_that_power_factor_microvolt_per_K": {"300 K": 185, "600 K": 197, "900 K": 199}, "gap_of_these_bands_eV": 2.22}, "ground_state": {"method": "r²SCAN", "program": "dft", "energy_above_hull_meV_per_atom": 33, "magnetic_order": "none"}, "notes_on_the_results": {"notes": ["The bands have a gap of 2.22 eV, against a gap of 2.30 eV without spin–orbit coupling. r²SCAN puts empty f bands too low and filled ones too high, so these results would be unreliable if the narrow f bands of Ce lay near a band edge, which this calculation doesn't tell.", "Within 0.3 eV of their top, the valence bands have maxima at Γ (one valley), at the zone-boundary point k = (0.5, −0.5, 0) (one valley, 0.11 eV lower), at Γ (one valley, 0.19 eV lower) and at a point near k = (0.15, −0.08, 0.21) (2 valleys, 0.23 eV lower). Here k is in the reciprocal axes of the conventional cell. Valleys with a barrier of under 15 meV between them count as one."]}, "run_times": {"this_property": ["r²SCAN+SOC single point with band energies, 4 runs (48 atoms, 3×3×3 k-mesh): from 32 min (bands at 42 k-points) to 44 min (bands at 61 k-points) on 16 vCPUs (AMD EPYC), summing to 2.6 h.", "BoltzTraP2, band interpolation and Boltzmann transport (48 atoms, 38 bands, 184 irreducible k-points): 9 s on 4 vCPUs (AMD EPYC).", "BoltzTraP2, band interpolation and search for valleys (48 atoms, 38 bands, 184 irreducible k-points): 3 s on 4 vCPUs (AMD EPYC).", "Together these used 42 vCPU-hours."]}}